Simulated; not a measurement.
{"formula": "GaCr2O6", "space_group": "P4_2/mnm", "property": "electric field gradients and quadrupole couplings", "method": {"name": "r²SCAN+U (U = 1 eV on Cr)", "program": "dft", "known_error": "In our tests on 74 crystals, none a known magnet or with a U, 83 quadrupole couplings lay typically 10% from the measured ones, but small ones can be far off, and in four salts with nearly degenerate d orbitals Fe's Mössbauer splittings were mostly 1.6 to 3 times too large."}, "notes": ["The gradients are for atoms at rest. Vzz is the tensor's principal value of largest size. A coupling is the size of eQVzz/h, for the isotope's tabulated quadrupole moment Q (Stone, IAEA, INDC(NDS)-0833, 2021). A site's number counts its element's sites in the structure's order.", "The gradients are those of the magnetic state, whose order, uneven filling of the orbitals or slight distortion can give a site a gradient or an asymmetry that the structure's symmetry forbids. Where it makes a site's atoms differ, the largest is given. An NQR line leaves out the hyperfine field of that order, which would split it.", "The remaining notes are on the crystal's structure and ground state.", "r²SCAN+U can choose the wrong magnetic order, or give one to a crystal that really has none."], "caution": "Some of these results are doubtful; see the notes after them.", "values": {"sites": {"Ga": {"Vzz_1e21_V_per_m2": 1.83, "asymmetry": 0.57, "Vzz_axis": "at right angles to c", "isotope": "69Ga", "quadrupole_coupling_size_MHz": 7.58, "highest_NQR_line_MHz": 3.99}, "Cr": {"Vzz_1e21_V_per_m2": -5.38, "asymmetry": 0.66, "isotope": "53Cr", "quadrupole_coupling_size_MHz": 19.5, "highest_NQR_line_MHz": 10.4}, "O1": {"Vzz_1e21_V_per_m2": 1.6, "asymmetry": 0.62, "isotope": "17O", "quadrupole_coupling_size_MHz": 0.993, "highest_NQR_line_MHz": 0.28}, "O2": {"Vzz_1e21_V_per_m2": 2.75, "asymmetry": 0.27, "isotope": "17O", "quadrupole_coupling_size_MHz": 1.7, "highest_NQR_line_MHz": 0.504}}}, "structure": {"cell": {"a": 4.438, "c": 8.771}, "sites": [["Ga", "2a", 0, 0, 0], ["Cr", "4e", 0, 0, 0.3337], ["O", "4f", 0.3102, 0.3102, 0], ["O", "8j", 0.2985, 0.2985, 0.329]], "relaxed_in": "r²SCAN+U (U = 1 eV on Cr)", "starting_structure": "a calculated one from the Alexandria database"}, "ground_state": {"method": "r²SCAN+U", "program": "dft", "energy_above_hull_meV_per_atom": 89, "magnetic_order": "ferromagnetic"}, "notes_on_the_results": {"notes": ["By Löwdin's projections, Ga's p orbital along the axis of Vzz holds 0.42 electrons, and the two across it 0.45 each on average. These counts move charge from anions to cations, so they compare only between sites with like neighbours, and to about 0.03 electron. In our tests an imbalance of under 0.2 electron followed the gradient poorly.", "At Cr, O1 and O2, a coarser mesh of k-points may change the gradient by up to a quarter, or by 0.04 × 10²¹ V/m² where it is small.", "The remaining notes are on the crystal's structure and ground state.", "The electrons with a U may settle in several states, and this is the lowest that a search found in this cell.", "The crystal comes out as a metal with its U, which suits insulators: a U favours moments, and an order of charges or orbitals that would open a gap can be missed."]}, "run_times": {"this_property": ["r²SCAN+U single point with electric field gradients, 2 runs (18 atoms, spin-polarised): 17 s (512 k-points) and 26 s (980 k-points) on 16 vCPUs (AMD EPYC).", "r²SCAN+U single point (18 atoms, 512 k-points, spin-polarised): 43 s on 16 vCPUs (Intel Xeon).", "Together these used 23 vCPU-minutes."]}}